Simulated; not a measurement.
{"subject": "a clean grain boundary", "material": "Ag (fcc)", "boundary": "Σ59 (553)[1-10] symmetric tilt boundary", "method": "Plane-wave PAW DFT in our DFT code, at 0 K, without vibrations or spin–orbit coupling. The cell is a periodic bicrystal of 48 atoms, with two equivalent boundaries about 13 Å apart. r²SCAN relaxed its atoms (to 0.01 eV/Å, from a shaken start in place of the program's test for saddles) and its third vector, with the other two held at r²SCAN's bulk lattice. The boundary's energy is the bicrystal's excess over the perfect crystal, on the same k-points in the plane. The work of separation is the energy to part one boundary into two faces in the same repeat, so it has no plastic work and no larger reconstruction. The faces are as the cut leaves them, and may keep part of the boundary. r²SCAN relaxed the faces on a coarser mesh, and their energy is on the bicrystal's. The values in PBEsol and RPBE are single points on r²SCAN's structures, scaled evenly to each method's own bulk volume. The bicrystal's mesh has 104 k-points, a Gaussian smearing of 0.15 eV is extrapolated to none, and the smooth cutoff's middle is 450 eV in r²SCAN, 450 eV in PBEsol and 450 eV in RPBE. The search for lower electronic states was on for these energies.", "search": "Potentials only proposed the structures. 1,357 trials, many with annealing, varied the grains' slide and the boundary's number of atoms, in repeats of up to 2 coincidence cells. Most ran on the learned potential NEP89, and the learned potential PET-MAD ranked the best. The first two searches, which were independent, ended on the same energy. r²SCAN relaxed 4 candidates, and this is the lowest that ended soundly, or the simplest within 0.003 J/m² plus 0.7% of it. The cut is the weakest that the potential found among 29 flat and wavy ones.", "lab_check": "This sort missed its lab check, of clean boundaries in metals. The median of three of our higher-energy boundaries stood for a polycrystal. The energies were measured hot, and ours are at 0 K. Works of separation are unchecked.", "our_tests": "These are of samples from all our crystals. Of 62 boundaries searched again, about three times as long and from other seeds, 4 fell by 3 to 5% in energy and no other by over 1%. In 30, grains 1.7 times as thick changed the energy by 1.3% on average (at most 6.5%), and the excess volume by 0.03 Å (10% of its mean). Relaxing 13 again, with no symmetry and the program's own tolerances and test for saddles, left 12 within 0.5%, while one grain of the other transformed. On six, VASP's r²SCAN was within 3% of our DFT code's in the work of separation, and in the energy within 4%, or 0.003 J/m² for a twin of 0.02.", "geometry": {"relation": "The upper grain is the lower one turned by 180° about the boundary's normal.", "disorientation_deg": 46.0, "lower_grain's_directions": {"x": "[1-10]", "y": "[3 3 -10]"}, "r²SCAN_lattice_constants_A": [4.105, 4.105, 4.105], "in_series": ["symmetric tilt about [1-10], at 134.0° (the tilt angle, which is 0° on (001))"]}, "boundary_energy_J_m2": {"r²SCAN": 0.474, "PBEsol": 0.577, "RPBE": 0.372}, "work_of_separation_J_m2": {"r²SCAN": 1.54, "PBEsol": 1.66, "RPBE": 0.86}, "agreement": "The methods agree on the sign of the boundary's energy, and span 43% of r²SCAN's value. The methods agree on the sign of the work of separation, and span 52% of r²SCAN's value.", "r²SCAN_plain_faces": {"about": "r²SCAN relaxed the perfect crystal's slab, 14 Å thick or more and in its smallest repeat, at the flat cut on this plane that the potential found weakest. Where the grains' planes differ, it's the mean of their two slabs. The work to those faces is the work of that cleaving less the boundary's energy.", "work_of_cleaving_the_perfect_crystal_J_m2": 2.0, "work_of_separation_to_those_faces_J_m2": 1.53}, "r²SCAN_form": {"about": "A bond joins atoms within 3.5 Å. An atom is disturbed if its nearest shells, of twelve or more atoms, lie, as a root mean square, over a tenth of the shortest bond from their places in either grain. A hole's radius is the distance from its middle to the nearest nucleus. Counts are for one boundary.", "excess_volume_A3_per_A2": 0.32, "repeat_in_coincidence_cells": 1, "repeat's_area_A2": 32.4, "the_boundary's_plane_is": "no mirror or glide plane", "disturbed_atoms_per_nm2": 30.9, "net_bonds_missing_per_nm2": 15.5, "bonds_cut_in_separation_per_nm2": 30.9, "shortest_distances_A": {"bicrystal": {"Ag–Ag": 2.71}, "bulk": {"Ag–Ag": 2.9}}, "roomiest_hole's_radius_A": {"bicrystal": 2.34, "bulk": 2.05}}, "r²SCAN_sites": {"about": "The 12 most disturbed of the boundary's unlike sites, and then the bulk's.", "columns": ["element", "height_over_the_boundary_A", "in_each_repeat", "bonds", "shortest_bond_A", "mean_bond_A", "voronoi_volume_A3", "bader_charge_e"], "rows": [["Ag", -0.74, 1, 10, 2.71, 2.81, 17.1, -0.03], ["Ag", 1.78, 1, 11, 2.86, 2.95, 19.3, 0.0], ["Ag", 1.58, 1, 12, 2.78, 2.9, 17.1, -0.01], ["Ag", -1.9, 1, 12, 2.88, 2.97, 18.6, 0.0], ["Ag", 0.5, 1, 10, 2.72, 2.85, 18.2, -0.02], ["Ag", -1.49, 1, 10, 2.72, 2.88, 18.8, 0.0], ["Ag", 0.99, 1, 11, 2.72, 2.93, 18.8, 0.02], ["Ag", -0.77, 1, 12, 2.84, 2.96, 18.5, 0.0], ["Ag", -2.66, 1, 11, 2.79, 2.89, 18.0, -0.01], ["Ag", 2.53, 1, 11, 2.84, 2.89, 18.1, -0.01], ["Ag", -3.18, 1, 12, 2.71, 2.92, 17.5, 0.01], ["Ag", 4.12, 1, 12, 2.79, 2.92, 17.6, 0.01], ["Ag", "bulk", null, 12, 2.9, 2.9, 17.3, 0.0]]}, "r²SCAN_other_forms": [{"repeat_in_coincidence_cells": 1, "boundary_energy_J_m2": 0.515, "excess_volume_A3_per_A2": 0.4}], "r²SCAN_structure": {"about": "The relaxed bicrystal, in Cartesian Å. One boundary lies at z = 13.15, and the other at about 0.", "cell": [[2.903, 0.0, 0.0], [1.451, 11.148, 0.0], [0.0, 0.0, 26.294]], "atoms": ["Ag 2.18 8.51 0.50", "Ag 3.63 10.90 0.99", "Ag 0.73 2.30 1.58", "Ag 2.18 4.80 1.78", "Ag 3.63 7.15 2.53", "Ag 2.18 9.62 3.13", "Ag 2.18 0.95 3.65", "Ag 0.73 3.48 4.12", "Ag 2.18 5.87 4.65", "Ag 3.63 8.32 5.24", "Ag 2.18 10.79 5.77", "Ag 2.18 2.13 6.27", "Ag 0.73 4.55 6.84", "Ag 2.18 7.00 7.34", "Ag 3.63 9.48 7.88", "Ag 0.73 0.84 8.41", "Ag 2.18 3.24 9.02", "Ag 3.63 5.70 9.51", "Ag 2.18 8.11 9.97", "Ag 3.63 10.72 10.49", "Ag 0.73 1.94 11.25", "Ag 2.18 4.48 11.65", "Ag 3.63 6.82 12.38", "Ag 2.18 9.29 12.40", "Ag 2.18 2.64 13.65", "Ag 0.73 0.24 14.13", "Ag 3.63 8.85 14.73", "Ag 2.18 6.35 14.92", "Ag 0.73 4.00 15.68", "Ag 2.18 1.53 16.28", "Ag 2.18 10.20 16.80", "Ag 3.63 7.67 17.26", "Ag 2.18 5.28 17.80", "Ag 0.73 2.83 18.38", "Ag 2.18 0.35 18.92", "Ag 2.18 9.01 19.42", "Ag 3.63 6.59 19.98", "Ag 2.18 4.15 20.49", "Ag 0.73 1.67 21.03", "Ag 3.63 10.31 21.55", "Ag 2.18 7.91 22.17", "Ag 0.73 5.45 22.66", "Ag 2.18 3.04 23.11", "Ag 0.73 0.43 23.64", "Ag 3.63 9.21 24.39", "Ag 2.18 6.66 24.80", "Ag 0.73 4.33 25.53", "Ag 2.18 1.85 25.55"]}, "run_times": ["search for the boundary's low forms, on the learned potential NEP89 (in LAMMPS) and the learned potential PET-MAD, 2 runs: 367 to 599 s each on 16 vCPUs (AMD EPYC, Intel Xeon).", "r²SCAN relaxation of the bulk, in our DFT code (1 atoms): 17 s on 16 vCPUs (AMD EPYC).", "r²SCAN relaxation of one form of the boundary, with single points of it and of the perfect crystal, in our DFT code, 4 runs (48 to 52 atoms): 197 to 623 s each on 16 vCPUs (AMD EPYC 9R45, Intel Xeon).", "r²SCAN single points of the bicrystal and the perfect crystal, in our DFT code, 2 runs (25 atoms): 1,152 to 3,672 s each on 16 vCPUs (Intel Xeon).", "search for the weakest cut, on the learned potential PET-MAD (48 atoms): 96 s on 16 vCPUs (AMD EPYC).", "r²SCAN relaxation and single point of the cleaved cell, in our DFT code, 2 runs (27 to 48 atoms): 210 to 1,134 s each on 16 vCPUs (AMD EPYC, Intel Xeon).", "PBEsol relaxation of the bulk, in our DFT code (1 atoms): 20 s on 16 vCPUs (AMD EPYC).", "PBEsol single points of the bicrystal and the perfect crystal, in our DFT code (25 atoms): 366 s on 16 vCPUs (AMD EPYC).", "PBEsol single point of the cleaved cell, in our DFT code (48 atoms): 464 s on 16 vCPUs (Intel Xeon).", "RPBE relaxation of the bulk, in our DFT code (1 atoms): 13 s on 16 vCPUs (AMD EPYC).", "RPBE single points of the bicrystal and the perfect crystal, in our DFT code (25 atoms): 927 s on 16 vCPUs (Intel Xeon).", "RPBE single point of the cleaved cell, in our DFT code (48 atoms): 361 s on 16 vCPUs (Intel Xeon).", "search for the perfect crystal's weakest flat cut, on the learned potential PET-MAD (27 atoms): 21 s on 8 vCPUs (AMD EPYC)."]}